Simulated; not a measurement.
{"formula": "LiO2", "space_group": "Pnnm", "property": "refractive index and optical absorption", "method": {"name": "r²SCAN by independent particles, moved to HSE06's gap, without excitons, local fields, phonons or spin–orbit coupling", "program": "dft", "known_error": "We have no test on magnets, and in our tests on 54 other crystals with direct gaps over 1.2 eV, it missed the refractive index measured below the gap by 3% on average."}, "notes": ["The onsets share the error of HSE06's gap. We have no test on such magnets, and in our tests on 44 magnetic insulators of 3d metals HSE06 missed the measured gap by 0.7 eV on average.", "The remaining notes are on the crystal's structure and ground state.", "r²SCAN can choose the wrong magnetic order, or give one to a crystal that really has none."], "caution": "Some of these results are doubtful; see the notes after them.", "structure": {"cell": {"a": 4.052, "b": 4.835, "c": 2.741}, "sites": [["Li", "2a", 0, 0, 0], ["O", "4g", 0.1218, 0.4087, 0]], "relaxed_in": "r²SCAN", "starting_structure": "a calculated one from the Alexandria database"}, "values": {"refractive_index_at_long_wavelengths": 1.82, "electronic_permittivity": 3.32, "refractive_index_at_589_nm": 2.01, "refractive_index_at_589_nm_by_polarisation": {"along a": 1.98, "along b": 1.83, "along c": 2.19}, "birefringence_at_long_wavelengths": 0.261, "birefringence_at_589_nm": 0.365, "abbe_number": null, "onset_of_direct_absorption_at_1_per_μm_eV": 2.47, "onset_above_band_gap_eV": 0.23, "onset_of_direct_absorption_at_10_per_μm_eV": 2.55, "direct_absorption_at_589_nm_per_μm": 0, "efficiency_of_an_ideal_solar_cell_0.5_μm_thick_by_direct_absorption_percent": 11.9}, "ground_state": {"method": "r²SCAN", "program": "dft", "energy_above_hull_meV_per_atom": 40, "magnetic_order": "antiferromagnetic"}, "notes_on_the_results": {"notes": ["Every transition is moved up by 1.81 eV, which makes the least direct gap 2.38 eV, as in HSE06. The band gap in HSE06 is 2.25 eV, and without phonons nothing is absorbed between the two.", "The transition across r²SCAN's least direct gap is forbidden or nearly so: its Kane energy 2|p|²/m is under 0.01 eV. No transition at that point up to 3.0 eV higher has a mean Kane energy of 1 eV.", "The polarisations' onsets lie close together: their spread, from where one reaches 1 per μm to where all do, is 0.07 eV.", "Up to 9 eV, the mean ε₂, smoothed, has peaks of 2.5 at 2.8 eV, 8.8 at 4.1 eV and 6.7 at 7.2 eV.", "The mean index rises by 0.5075 from 656 to 486 nm, for an Abbe number of 2.0, which doesn't count, since the crystal absorbs at or near those wavelengths.", "Sunlight (AM1.5G) offers 9.8 mA/cm² above the band gap of 2.25 eV, of which a film 500 nm thick on a mirror, with no reflection at its front, absorbs 6.7. With only the radiative loss of a perfect absorber with that gap, a film's efficiency would be 11.9%. That is as uncertain as the absorption near the edge.", "The shift exceeds the gap that it corrects, so the strength of the absorption near the edge is uncertain. Where that absorption is strong, the index is uncertain too, even at long wavelengths. In a magnet one shift for all transitions is crude, and those within an ion's own shell, which colour many such crystals, are missing. Local fields, which are strong in a molecule or a molecular ion, would lower the index most along its bonds, and can halve the birefringence.", "The order of its spins splits polarisations that the given structure makes alike, so the spread of the onsets is unsure, and the birefringence may owe something to that order.", "The remaining notes are on the crystal's structure and ground state.", "In r²SCAN, a gap as narrow as this crystal's is often half the real one, or less."]}, "run_times": {"this_property": ["HSE06 single point (12 atoms, 72 k-points, spin-polarised): 57 s on 16 vCPUs (Intel Xeon).", "r²SCAN single point with independent-particle optics, 2 runs (12 atoms, 352 k-points, spin-polarised): 12 s (1 k-point for the optics, 15 empty bands) and 1.7 min (28 empty bands) on 16 vCPUs.", "Together these used 46 vCPU-minutes."]}}